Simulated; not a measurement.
{"series": "A radical breaks one of a surface atom's bonds (the etchant: H; the atom's end groups: Cl; the atom's bonds to the solid: 3; the atom that the radical attacks: the reacting one; the kind of bond: one to the solid)", "what_changes": "the surface and its site, and where an atom has unlike bonds the one that breaks", "about": "These values are gathered from the members' own records, and the series may have further members that aren't given here. A pair of members is compared in the methods that have both. The methods disagree on it if two put it in opposite orders, each by more than any stated margin, and it's otherwise too close to tell if one is within that margin. Signs are counted likewise. A percentage is null where the mean size is within the margin. Agreement between methods doesn't show that they're right.", "quantities": [{"quantity": "the barrier from the lowest earlier minimum on the surface to the saddle, in eV", "methods_and_checks": [{"for": ["Ge(100)-(2×1), with one Cl on each dimer atom; site 1; (*Ge)₂(*GeCl)GeCl; bond to *Ge (a back bond)", "Ge(100)-(2×1), with one Cl on each dimer atom; site 1; (*Ge)₂(*GeCl)GeCl; bond to *GeCl (a dimer bond)", "Ge(111), with one Cl on each top Ge atom; site 1; (*Ge)₃GeCl; bond to *Ge (a back bond)", "Si(100)-(2×1), with one Cl on each dimer atom; site 1; (*Si)₂(*SiCl)SiCl; bond to *Si (a back bond)", "Si(100)-(2×1), with one Cl on each dimer atom; site 1; (*Si)₂(*SiCl)SiCl; bond to *SiCl (a dimer bond)", "Si(111), with one Cl on each top Si atom; site 1; (*Si)₃SiCl; bond to *Si (a back bond)", "Si₀.₅Ge₀.₅(100)-(2×1), with one Cl on each dimer atom; site 1; (*Ge)(*GeCl)(*Si)SiCl; bond to *GeCl (a dimer bond)", "Si₀.₅Ge₀.₅(100)-(2×1), with one Cl on each dimer atom; site 6; (*GeCl)(*Si)₂SiCl; bond to *GeCl (a dimer bond)"], "about": "Plane-wave PAW DFT on slabs in the DFT code, with no zero-point terms. A learned potential proposed the structures, r²SCAN+rVV10 converged them, and any other method is a single point on those. For five abstractions of H from silanes and germane by H or Br atoms in the gas, whose measured activation energies are 0.03 to 0.22 eV, r²SCAN+rVV10 and HSE06-D3(BJ) gave no barrier, and CCSD(T) on r²SCAN+rVV10's paths was 67% too low, so all missed our mark. The highest step of one atom's removal didn't predict the measured activation energies of eight whole etches of Si and SiO₂, and missed our mark. Three of those, all by halogens or their atoms, had a stage for which no path to a stable product was found, and the other five were off by 0.8 eV on average (about 80%). RPBE has no dispersion term, so can put a state that dispersion binds, as it does a large adsorbed molecule, far too high. The methods' agreement is therefore also counted without it. A value “on a cluster” is a hybrid's on the slab, corrected to the named method on a cluster that is cut from it, and so isn't independent of that hybrid's."}, {"for": ["Si₀.₅Ge₀.₅(100)-(2×1), with one Cl on each dimer atom; site 1; (*Ge)(*GeCl)(*Si)SiCl; bond to *Ge (a back bond)", "Si₀.₅Ge₀.₅(100)-(2×1), with one Cl on each dimer atom; site 2; (*Si)₂(*SiCl)GeCl; bond to *SiCl (a dimer bond)", "Si₀.₅Ge₀.₅(100)-(2×1), with one Cl on each dimer atom; site 6; (*GeCl)(*Si)₂SiCl; bond to *Si (a back bond)"], "about": "Plane-wave PAW DFT on slabs in the DFT code, with no zero-point terms. A learned potential proposed the structures, r²SCAN+rVV10 converged them, and any other method is a single point on those. For five abstractions of H from silanes and germane by H or Br atoms in the gas, whose measured activation energies are 0.03 to 0.22 eV, r²SCAN+rVV10 and HSE06-D3(BJ) gave no barrier, and CCSD(T) on r²SCAN+rVV10's paths was 67% too low, so all missed our mark. The highest step of one atom's removal didn't predict the measured activation energies of eight whole etches of Si and SiO₂, and missed our mark. Three of those, all by halogens or their atoms, had a stage for which no path to a stable product was found, and the other five were off by 0.8 eV on average (about 80%). RPBE has no dispersion term, so can put a state that dispersion binds, as it does a large adsorbed molecule, far too high. The methods' agreement is therefore also counted without it."}], "members": [{"member": "Ge(100)-(2×1), with one Cl on each dimer atom; site 1; (*Ge)₂(*GeCl)GeCl; bond to *Ge (a back bond)", "note": "A path with no barrier was found. A search for the etchant's first reaction there has a record of its own. Its path was found by leading the etchant in along one line, and a free one may react elsewhere first."}, {"member": "Ge(100)-(2×1), with one Cl on each dimer atom; site 1; (*Ge)₂(*GeCl)GeCl; bond to *GeCl (a dimer bond)", "note": "A path with no barrier was found. Its path was found by leading the etchant in along one line, and a free one may react elsewhere first."}, {"member": "Ge(111), with one Cl on each top Ge atom; site 1; (*Ge)₃GeCl; bond to *Ge (a back bond)", "note": "Its own record lists a doubt. Its saddle is very loose, or another motion's. A search for the etchant's first reaction there has a record of its own. Its path was found by leading the etchant in along one line, and a free one may react elsewhere first.", "r²SCAN+rVV10": 0.13, "HSE06-D3(BJ)": 0.2, "rev-vdW-DF2": 0.13, "RPBE": 0.32, "ωB97M-V on a cluster": 0.23}, {"member": "Si(100)-(2×1), with one Cl on each dimer atom; site 1; (*Si)₂(*SiCl)SiCl; bond to *Si (a back bond)", "note": "Its own record lists a doubt. Its saddle is very loose, or another motion's. A search for the etchant's first reaction there has a record of its own.", "r²SCAN+rVV10": 0.0, "CCSD(T) on a cluster": 0.03, "HSE06-D3(BJ)": 0.03, "rev-vdW-DF2": 0.01, "RPBE": 0.08, "ωB97M-V on a cluster": 0.04}, {"member": "Si(100)-(2×1), with one Cl on each dimer atom; site 1; (*Si)₂(*SiCl)SiCl; bond to *SiCl (a dimer bond)", "note": "A path with no barrier was found. Its path was found by leading the etchant in along one line, and a free one may react elsewhere first."}, {"member": "Si(111), with one Cl on each top Si atom; site 1; (*Si)₃SiCl; bond to *Si (a back bond)", "note": "Its own record lists a doubt. Its saddle is very loose, or another motion's. A search for the etchant's first reaction there has a record of its own.", "r²SCAN+rVV10": 0.22, "CCSD(T) on a cluster": 0.3, "HSE06-D3(BJ)": 0.28, "rev-vdW-DF2": 0.21, "RPBE": 0.41, "ωB97M-V on a cluster": 0.31}, {"member": "Si₀.₅Ge₀.₅(100)-(2×1), with one Cl on each dimer atom; site 1; (*Ge)(*GeCl)(*Si)SiCl; bond to *Ge (a back bond)", "note": "No path was found. A search for the etchant's first reaction there has a record of its own."}, {"member": "Si₀.₅Ge₀.₅(100)-(2×1), with one Cl on each dimer atom; site 1; (*Ge)(*GeCl)(*Si)SiCl; bond to *GeCl (a dimer bond)", "note": "A path with no barrier was found."}, {"member": "Si₀.₅Ge₀.₅(100)-(2×1), with one Cl on each dimer atom; site 2; (*Si)₂(*SiCl)GeCl; bond to *SiCl (a dimer bond)", "note": "No path was found. A search for the etchant's first reaction there has a record of its own. In r²SCAN+rVV10 a rough line to a product, with no converged saddle, rose by 0.02 eV."}, {"member": "Si₀.₅Ge₀.₅(100)-(2×1), with one Cl on each dimer atom; site 6; (*GeCl)(*Si)₂SiCl; bond to *GeCl (a dimer bond)", "note": "A path with no barrier was found. Its path was found by leading the etchant in along one line, and a free one may react elsewhere first."}, {"member": "Si₀.₅Ge₀.₅(100)-(2×1), with one Cl on each dimer atom; site 6; (*GeCl)(*Si)₂SiCl; bond to *Si (a back bond)", "note": "No path was found. A search for the etchant's first reaction there has a record of its own. One of its states has partly filled levels, and so no true spin state."}], "agreement": {"margin": 0.03, "all methods but RPBE and ωB97M-V on a cluster and CCSD(T) on a cluster": {"on_each_member's_sign": {"agree": 2, "disagree": 0, "too_close_to_tell": 1}, "on_each_pair's_order": {"agree": 3, "disagree": 0}}, "all methods": {"on_each_member's_sign": {"agree": 2, "disagree": 0, "too_close_to_tell": 1}, "on_each_pair's_order": {"agree": 3, "disagree": 0}}, "HSE06-D3(BJ) against r²SCAN+rVV10": {"on_each_member's_sign": {"agree": 2, "disagree": 0, "too_close_to_tell": 1}, "on_each_pair's_order": {"agree": 3, "disagree": 0}, "mean_difference": 0.0533, "mean_absolute_difference_as_percent_of_the_mean_size": 45.7, "mean_absolute_difference_in_changes_between_members_as_percent_of_their_mean_size": 18.2}, "rev-vdW-DF2 against r²SCAN+rVV10": {"on_each_member's_sign": {"agree": 2, "disagree": 0, "too_close_to_tell": 1}, "on_each_pair's_order": {"agree": 3, "disagree": 0}, "mean_difference": 0.0, "mean_absolute_difference_as_percent_of_the_mean_size": 5.7, "mean_absolute_difference_in_changes_between_members_as_percent_of_their_mean_size": 9.1}, "RPBE against r²SCAN+rVV10": {"on_each_member's_sign": {"agree": 2, "disagree": 0, "too_close_to_tell": 1}, "on_each_pair's_order": {"agree": 3, "disagree": 0}, "mean_difference": 0.153, "mean_absolute_difference_as_percent_of_the_mean_size": 131.4, "mean_absolute_difference_in_changes_between_members_as_percent_of_their_mean_size": 50.0}, "ωB97M-V on a cluster against r²SCAN+rVV10": {"on_each_member's_sign": {"agree": 2, "disagree": 0, "too_close_to_tell": 1}, "on_each_pair's_order": {"agree": 3, "disagree": 0}, "mean_difference": 0.0767, "mean_absolute_difference_as_percent_of_the_mean_size": 65.7, "mean_absolute_difference_in_changes_between_members_as_percent_of_their_mean_size": 27.3}, "CCSD(T) on a cluster against r²SCAN+rVV10": {"on_each_member's_sign": {"agree": 1, "disagree": 0, "too_close_to_tell": 1}, "on_each_pair's_order": {"agree": 1, "disagree": 0}, "mean_difference": 0.055, "mean_absolute_difference_as_percent_of_the_mean_size": 50.0, "mean_absolute_difference_in_changes_between_members_as_percent_of_their_mean_size": 22.7}}}, {"quantity": "the largest rise on the whole way from the reactants to the products, any desorption included, in eV", "methods_and_checks": [{"for": ["Ge(100)-(2×1), with one Cl on each dimer atom; site 1; (*Ge)₂(*GeCl)GeCl; bond to *Ge (a back bond)", "Ge(100)-(2×1), with one Cl on each dimer atom; site 1; (*Ge)₂(*GeCl)GeCl; bond to *GeCl (a dimer bond)", "Ge(111), with one Cl on each top Ge atom; site 1; (*Ge)₃GeCl; bond to *Ge (a back bond)", "Si(100)-(2×1), with one Cl on each dimer atom; site 1; (*Si)₂(*SiCl)SiCl; bond to *Si (a back bond)", "Si(100)-(2×1), with one Cl on each dimer atom; site 1; (*Si)₂(*SiCl)SiCl; bond to *SiCl (a dimer bond)", "Si(111), with one Cl on each top Si atom; site 1; (*Si)₃SiCl; bond to *Si (a back bond)", "Si₀.₅Ge₀.₅(100)-(2×1), with one Cl on each dimer atom; site 1; (*Ge)(*GeCl)(*Si)SiCl; bond to *GeCl (a dimer bond)", "Si₀.₅Ge₀.₅(100)-(2×1), with one Cl on each dimer atom; site 6; (*GeCl)(*Si)₂SiCl; bond to *GeCl (a dimer bond)"], "about": "Plane-wave PAW DFT on slabs in the DFT code, with no zero-point terms. A learned potential proposed the structures, r²SCAN+rVV10 converged them, and any other method is a single point on those. For five abstractions of H from silanes and germane by H or Br atoms in the gas, whose measured activation energies are 0.03 to 0.22 eV, r²SCAN+rVV10 and HSE06-D3(BJ) gave no barrier, and CCSD(T) on r²SCAN+rVV10's paths was 67% too low, so all missed our mark. The highest step of one atom's removal didn't predict the measured activation energies of eight whole etches of Si and SiO₂, and missed our mark. Three of those, all by halogens or their atoms, had a stage for which no path to a stable product was found, and the other five were off by 0.8 eV on average (about 80%). RPBE has no dispersion term, so can put a state that dispersion binds, as it does a large adsorbed molecule, far too high. The methods' agreement is therefore also counted without it. A value “on a cluster” is a hybrid's on the slab, corrected to the named method on a cluster that is cut from it, and so isn't independent of that hybrid's."}, {"for": ["Si₀.₅Ge₀.₅(100)-(2×1), with one Cl on each dimer atom; site 1; (*Ge)(*GeCl)(*Si)SiCl; bond to *Ge (a back bond)", "Si₀.₅Ge₀.₅(100)-(2×1), with one Cl on each dimer atom; site 2; (*Si)₂(*SiCl)GeCl; bond to *SiCl (a dimer bond)", "Si₀.₅Ge₀.₅(100)-(2×1), with one Cl on each dimer atom; site 6; (*GeCl)(*Si)₂SiCl; bond to *Si (a back bond)"], "about": "Plane-wave PAW DFT on slabs in the DFT code, with no zero-point terms. A learned potential proposed the structures, r²SCAN+rVV10 converged them, and any other method is a single point on those. For five abstractions of H from silanes and germane by H or Br atoms in the gas, whose measured activation energies are 0.03 to 0.22 eV, r²SCAN+rVV10 and HSE06-D3(BJ) gave no barrier, and CCSD(T) on r²SCAN+rVV10's paths was 67% too low, so all missed our mark. The highest step of one atom's removal didn't predict the measured activation energies of eight whole etches of Si and SiO₂, and missed our mark. Three of those, all by halogens or their atoms, had a stage for which no path to a stable product was found, and the other five were off by 0.8 eV on average (about 80%). RPBE has no dispersion term, so can put a state that dispersion binds, as it does a large adsorbed molecule, far too high. The methods' agreement is therefore also counted without it."}], "members": [{"member": "Ge(100)-(2×1), with one Cl on each dimer atom; site 1; (*Ge)₂(*GeCl)GeCl; bond to *Ge (a back bond)", "note": "No saddle was found. Its own record lists a doubt. A search for the etchant's first reaction there has a record of its own. Its path was found by leading the etchant in along one line, and a free one may react elsewhere first.", "r²SCAN+rVV10": 0.0}, {"member": "Ge(100)-(2×1), with one Cl on each dimer atom; site 1; (*Ge)₂(*GeCl)GeCl; bond to *GeCl (a dimer bond)", "note": "A path with no barrier was found. The rise from the adsorbed complex is unknown. Its path was found by leading the etchant in along one line, and a free one may react elsewhere first."}, {"member": "Ge(111), with one Cl on each top Ge atom; site 1; (*Ge)₃GeCl; bond to *Ge (a back bond)", "note": "Its own record lists a doubt. Its saddle is very loose, or another motion's. A search for the etchant's first reaction there has a record of its own. Its path was found by leading the etchant in along one line, and a free one may react elsewhere first.", "r²SCAN+rVV10": 0.13, "HSE06-D3(BJ)": 0.2, "rev-vdW-DF2": 0.13, "RPBE": 0.37, "ωB97M-V on a cluster": 0.23}, {"member": "Si(100)-(2×1), with one Cl on each dimer atom; site 1; (*Si)₂(*SiCl)SiCl; bond to *Si (a back bond)", "note": "Its own record lists a doubt. Its saddle is very loose, or another motion's. A search for the etchant's first reaction there has a record of its own.", "r²SCAN+rVV10": 0.0, "CCSD(T) on a cluster": 0.03, "HSE06-D3(BJ)": 0.03, "rev-vdW-DF2": 0.01, "RPBE": 0.15, "ωB97M-V on a cluster": 0.05}, {"member": "Si(100)-(2×1), with one Cl on each dimer atom; site 1; (*Si)₂(*SiCl)SiCl; bond to *SiCl (a dimer bond)", "note": "A path with no barrier was found. The rise from the adsorbed complex is unknown. Its path was found by leading the etchant in along one line, and a free one may react elsewhere first."}, {"member": "Si(111), with one Cl on each top Si atom; site 1; (*Si)₃SiCl; bond to *Si (a back bond)", "note": "Its own record lists a doubt. Its saddle is very loose, or another motion's. A search for the etchant's first reaction there has a record of its own.", "r²SCAN+rVV10": 0.22, "CCSD(T) on a cluster": 0.3, "HSE06-D3(BJ)": 0.28, "rev-vdW-DF2": 0.21, "RPBE": 0.49, "ωB97M-V on a cluster": 0.33}, {"member": "Si₀.₅Ge₀.₅(100)-(2×1), with one Cl on each dimer atom; site 1; (*Ge)(*GeCl)(*Si)SiCl; bond to *Ge (a back bond)", "note": "No path was found. A search for the etchant's first reaction there has a record of its own."}, {"member": "Si₀.₅Ge₀.₅(100)-(2×1), with one Cl on each dimer atom; site 1; (*Ge)(*GeCl)(*Si)SiCl; bond to *GeCl (a dimer bond)", "note": "No saddle was found. Its own record lists a doubt.", "r²SCAN+rVV10": 0.0}, {"member": "Si₀.₅Ge₀.₅(100)-(2×1), with one Cl on each dimer atom; site 2; (*Si)₂(*SiCl)GeCl; bond to *SiCl (a dimer bond)", "note": "No path was found. A search for the etchant's first reaction there has a record of its own. In r²SCAN+rVV10 a rough line to a product, with no converged saddle, rose by 0.02 eV, before any desorption."}, {"member": "Si₀.₅Ge₀.₅(100)-(2×1), with one Cl on each dimer atom; site 6; (*GeCl)(*Si)₂SiCl; bond to *GeCl (a dimer bond)", "note": "No saddle was found. Its own record lists a doubt. Its path was found by leading the etchant in along one line, and a free one may react elsewhere first.", "r²SCAN+rVV10": 0.0}, {"member": "Si₀.₅Ge₀.₅(100)-(2×1), with one Cl on each dimer atom; site 6; (*GeCl)(*Si)₂SiCl; bond to *Si (a back bond)", "note": "No path was found. A search for the etchant's first reaction there has a record of its own. One of its states has partly filled levels, and so no true spin state."}], "agreement": {"margin": 0.03, "all methods but RPBE and ωB97M-V on a cluster and CCSD(T) on a cluster": {"on_each_member's_sign": {"agree": 2, "disagree": 0, "too_close_to_tell": 1}, "on_each_pair's_order": {"agree": 3, "disagree": 0}}, "all methods": {"on_each_member's_sign": {"agree": 2, "disagree": 0, "too_close_to_tell": 1}, "on_each_pair's_order": {"agree": 3, "disagree": 0}}, "HSE06-D3(BJ) against r²SCAN+rVV10": {"on_each_member's_sign": {"agree": 2, "disagree": 0, "too_close_to_tell": 1}, "on_each_pair's_order": {"agree": 3, "disagree": 0}, "mean_difference": 0.0533, "mean_absolute_difference_as_percent_of_the_mean_size": 45.7, "mean_absolute_difference_in_changes_between_members_as_percent_of_their_mean_size": 18.2}, "rev-vdW-DF2 against r²SCAN+rVV10": {"on_each_member's_sign": {"agree": 2, "disagree": 0, "too_close_to_tell": 1}, "on_each_pair's_order": {"agree": 3, "disagree": 0}, "mean_difference": 0.0, "mean_absolute_difference_as_percent_of_the_mean_size": 5.7, "mean_absolute_difference_in_changes_between_members_as_percent_of_their_mean_size": 9.1}, "RPBE against r²SCAN+rVV10": {"on_each_member's_sign": {"agree": 2, "disagree": 0, "too_close_to_tell": 1}, "on_each_pair's_order": {"agree": 3, "disagree": 0}, "mean_difference": 0.22, "mean_absolute_difference_as_percent_of_the_mean_size": 188.6, "mean_absolute_difference_in_changes_between_members_as_percent_of_their_mean_size": 54.5}, "ωB97M-V on a cluster against r²SCAN+rVV10": {"on_each_member's_sign": {"agree": 2, "disagree": 0, "too_close_to_tell": 1}, "on_each_pair's_order": {"agree": 3, "disagree": 0}, "mean_difference": 0.0867, "mean_absolute_difference_as_percent_of_the_mean_size": 74.3, "mean_absolute_difference_in_changes_between_members_as_percent_of_their_mean_size": 27.3}, "CCSD(T) on a cluster against r²SCAN+rVV10": {"on_each_member's_sign": {"agree": 1, "disagree": 0, "too_close_to_tell": 1}, "on_each_pair's_order": {"agree": 1, "disagree": 0}, "mean_difference": 0.055, "mean_absolute_difference_as_percent_of_the_mean_size": 50.0, "mean_absolute_difference_in_changes_between_members_as_percent_of_their_mean_size": 22.7}}}, {"quantity": "the saddle's energy from the gas, in eV", "methods_and_checks": [{"for": ["Ge(100)-(2×1), with one Cl on each dimer atom; site 1; (*Ge)₂(*GeCl)GeCl; bond to *Ge (a back bond)", "Ge(100)-(2×1), with one Cl on each dimer atom; site 1; (*Ge)₂(*GeCl)GeCl; bond to *GeCl (a dimer bond)", "Ge(111), with one Cl on each top Ge atom; site 1; (*Ge)₃GeCl; bond to *Ge (a back bond)", "Si(100)-(2×1), with one Cl on each dimer atom; site 1; (*Si)₂(*SiCl)SiCl; bond to *Si (a back bond)", "Si(100)-(2×1), with one Cl on each dimer atom; site 1; (*Si)₂(*SiCl)SiCl; bond to *SiCl (a dimer bond)", "Si(111), with one Cl on each top Si atom; site 1; (*Si)₃SiCl; bond to *Si (a back bond)", "Si₀.₅Ge₀.₅(100)-(2×1), with one Cl on each dimer atom; site 1; (*Ge)(*GeCl)(*Si)SiCl; bond to *GeCl (a dimer bond)", "Si₀.₅Ge₀.₅(100)-(2×1), with one Cl on each dimer atom; site 6; (*GeCl)(*Si)₂SiCl; bond to *GeCl (a dimer bond)"], "about": "Plane-wave PAW DFT on slabs in the DFT code, with no zero-point terms. A learned potential proposed the structures, r²SCAN+rVV10 converged them, and any other method is a single point on those. For five abstractions of H from silanes and germane by H or Br atoms in the gas, whose measured activation energies are 0.03 to 0.22 eV, r²SCAN+rVV10 and HSE06-D3(BJ) gave no barrier, and CCSD(T) on r²SCAN+rVV10's paths was 67% too low, so all missed our mark. The highest step of one atom's removal didn't predict the measured activation energies of eight whole etches of Si and SiO₂, and missed our mark. Three of those, all by halogens or their atoms, had a stage for which no path to a stable product was found, and the other five were off by 0.8 eV on average (about 80%). RPBE has no dispersion term, so can put a state that dispersion binds, as it does a large adsorbed molecule, far too high. The methods' agreement is therefore also counted without it. A value “on a cluster” is a hybrid's on the slab, corrected to the named method on a cluster that is cut from it, and so isn't independent of that hybrid's."}, {"for": ["Si₀.₅Ge₀.₅(100)-(2×1), with one Cl on each dimer atom; site 1; (*Ge)(*GeCl)(*Si)SiCl; bond to *Ge (a back bond)", "Si₀.₅Ge₀.₅(100)-(2×1), with one Cl on each dimer atom; site 2; (*Si)₂(*SiCl)GeCl; bond to *SiCl (a dimer bond)", "Si₀.₅Ge₀.₅(100)-(2×1), with one Cl on each dimer atom; site 6; (*GeCl)(*Si)₂SiCl; bond to *Si (a back bond)"], "about": "Plane-wave PAW DFT on slabs in the DFT code, with no zero-point terms. A learned potential proposed the structures, r²SCAN+rVV10 converged them, and any other method is a single point on those. For five abstractions of H from silanes and germane by H or Br atoms in the gas, whose measured activation energies are 0.03 to 0.22 eV, r²SCAN+rVV10 and HSE06-D3(BJ) gave no barrier, and CCSD(T) on r²SCAN+rVV10's paths was 67% too low, so all missed our mark. The highest step of one atom's removal didn't predict the measured activation energies of eight whole etches of Si and SiO₂, and missed our mark. Three of those, all by halogens or their atoms, had a stage for which no path to a stable product was found, and the other five were off by 0.8 eV on average (about 80%). RPBE has no dispersion term, so can put a state that dispersion binds, as it does a large adsorbed molecule, far too high. The methods' agreement is therefore also counted without it."}], "members": [{"member": "Ge(100)-(2×1), with one Cl on each dimer atom; site 1; (*Ge)₂(*GeCl)GeCl; bond to *Ge (a back bond)", "note": "A path with no barrier was found. A search for the etchant's first reaction there has a record of its own. Its path was found by leading the etchant in along one line, and a free one may react elsewhere first."}, {"member": "Ge(100)-(2×1), with one Cl on each dimer atom; site 1; (*Ge)₂(*GeCl)GeCl; bond to *GeCl (a dimer bond)", "note": "A path with no barrier was found. Its path was found by leading the etchant in along one line, and a free one may react elsewhere first."}, {"member": "Ge(111), with one Cl on each top Ge atom; site 1; (*Ge)₃GeCl; bond to *Ge (a back bond)", "note": "Its own record lists a doubt. Its saddle is very loose, or another motion's. A search for the etchant's first reaction there has a record of its own. Its path was found by leading the etchant in along one line, and a free one may react elsewhere first.", "r²SCAN+rVV10": 0.07, "HSE06-D3(BJ)": 0.17, "rev-vdW-DF2": 0.07, "RPBE": 0.37, "ωB97M-V on a cluster": 0.22}, {"member": "Si(100)-(2×1), with one Cl on each dimer atom; site 1; (*Si)₂(*SiCl)SiCl; bond to *Si (a back bond)", "note": "Its own record lists a doubt. Its saddle is very loose, or another motion's. A search for the etchant's first reaction there has a record of its own.", "r²SCAN+rVV10": -0.07, "CCSD(T) on a cluster": 0.01, "HSE06-D3(BJ)": 0.0, "rev-vdW-DF2": -0.06, "RPBE": 0.15, "ωB97M-V on a cluster": 0.05}, {"member": "Si(100)-(2×1), with one Cl on each dimer atom; site 1; (*Si)₂(*SiCl)SiCl; bond to *SiCl (a dimer bond)", "note": "A path with no barrier was found. Its path was found by leading the etchant in along one line, and a free one may react elsewhere first."}, {"member": "Si(111), with one Cl on each top Si atom; site 1; (*Si)₃SiCl; bond to *Si (a back bond)", "note": "Its own record lists a doubt. Its saddle is very loose, or another motion's. A search for the etchant's first reaction there has a record of its own.", "r²SCAN+rVV10": 0.17, "CCSD(T) on a cluster": 0.29, "HSE06-D3(BJ)": 0.27, "rev-vdW-DF2": 0.15, "RPBE": 0.49, "ωB97M-V on a cluster": 0.33}, {"member": "Si₀.₅Ge₀.₅(100)-(2×1), with one Cl on each dimer atom; site 1; (*Ge)(*GeCl)(*Si)SiCl; bond to *Ge (a back bond)", "note": "No path was found. A search for the etchant's first reaction there has a record of its own."}, {"member": "Si₀.₅Ge₀.₅(100)-(2×1), with one Cl on each dimer atom; site 1; (*Ge)(*GeCl)(*Si)SiCl; bond to *GeCl (a dimer bond)", "note": "A path with no barrier was found."}, {"member": "Si₀.₅Ge₀.₅(100)-(2×1), with one Cl on each dimer atom; site 2; (*Si)₂(*SiCl)GeCl; bond to *SiCl (a dimer bond)", "note": "No path was found. A search for the etchant's first reaction there has a record of its own. In r²SCAN+rVV10 a rough line to a product, with no converged saddle, had its top at -0.05 eV."}, {"member": "Si₀.₅Ge₀.₅(100)-(2×1), with one Cl on each dimer atom; site 6; (*GeCl)(*Si)₂SiCl; bond to *GeCl (a dimer bond)", "note": "A path with no barrier was found. Its path was found by leading the etchant in along one line, and a free one may react elsewhere first."}, {"member": "Si₀.₅Ge₀.₅(100)-(2×1), with one Cl on each dimer atom; site 6; (*GeCl)(*Si)₂SiCl; bond to *Si (a back bond)", "note": "No path was found. A search for the etchant's first reaction there has a record of its own. One of its states has partly filled levels, and so no true spin state."}], "agreement": {"margin": 0.03, "all methods but RPBE and ωB97M-V on a cluster and CCSD(T) on a cluster": {"on_each_member's_sign": {"agree": 2, "disagree": 0, "too_close_to_tell": 1}, "on_each_pair's_order": {"agree": 3, "disagree": 0}}, "all methods": {"on_each_member's_sign": {"agree": 2, "disagree": 1}, "on_each_pair's_order": {"agree": 3, "disagree": 0}}, "HSE06-D3(BJ) against r²SCAN+rVV10": {"on_each_member's_sign": {"agree": 2, "disagree": 0, "too_close_to_tell": 1}, "on_each_pair's_order": {"agree": 3, "disagree": 0}, "mean_difference": 0.09, "mean_absolute_difference_as_percent_of_the_mean_size": 87.1, "mean_absolute_difference_in_changes_between_members_as_percent_of_their_mean_size": 12.5}, "rev-vdW-DF2 against r²SCAN+rVV10": {"on_each_member's_sign": {"agree": 3, "disagree": 0}, "on_each_pair's_order": {"agree": 3, "disagree": 0}, "mean_difference": -0.00333, "mean_absolute_difference_as_percent_of_the_mean_size": 9.7, "mean_absolute_difference_in_changes_between_members_as_percent_of_their_mean_size": 12.5}, "RPBE against r²SCAN+rVV10": {"on_each_member's_sign": {"agree": 2, "disagree": 1}, "on_each_pair's_order": {"agree": 3, "disagree": 0}, "mean_difference": 0.28, "mean_absolute_difference_as_percent_of_the_mean_size": 271.0, "mean_absolute_difference_in_changes_between_members_as_percent_of_their_mean_size": 41.7}, "ωB97M-V on a cluster against r²SCAN+rVV10": {"on_each_member's_sign": {"agree": 2, "disagree": 1}, "on_each_pair's_order": {"agree": 3, "disagree": 0}, "mean_difference": 0.143, "mean_absolute_difference_as_percent_of_the_mean_size": 138.7, "mean_absolute_difference_in_changes_between_members_as_percent_of_their_mean_size": 16.7}, "CCSD(T) on a cluster against r²SCAN+rVV10": {"on_each_member's_sign": {"agree": 1, "disagree": 0, "too_close_to_tell": 1}, "on_each_pair's_order": {"agree": 1, "disagree": 0}, "mean_difference": 0.1, "mean_absolute_difference_as_percent_of_the_mean_size": 83.3, "mean_absolute_difference_in_changes_between_members_as_percent_of_their_mean_size": 16.7}}}, {"quantity": "the reaction energy, in eV", "methods_and_checks": [{"for": ["Ge(100)-(2×1), with one Cl on each dimer atom; site 1; (*Ge)₂(*GeCl)GeCl; bond to *Ge (a back bond)", "Ge(100)-(2×1), with one Cl on each dimer atom; site 1; (*Ge)₂(*GeCl)GeCl; bond to *GeCl (a dimer bond)", "Ge(111), with one Cl on each top Ge atom; site 1; (*Ge)₃GeCl; bond to *Ge (a back bond)", "Si(100)-(2×1), with one Cl on each dimer atom; site 1; (*Si)₂(*SiCl)SiCl; bond to *Si (a back bond)", "Si(100)-(2×1), with one Cl on each dimer atom; site 1; (*Si)₂(*SiCl)SiCl; bond to *SiCl (a dimer bond)", "Si(111), with one Cl on each top Si atom; site 1; (*Si)₃SiCl; bond to *Si (a back bond)", "Si₀.₅Ge₀.₅(100)-(2×1), with one Cl on each dimer atom; site 1; (*Ge)(*GeCl)(*Si)SiCl; bond to *GeCl (a dimer bond)", "Si₀.₅Ge₀.₅(100)-(2×1), with one Cl on each dimer atom; site 6; (*GeCl)(*Si)₂SiCl; bond to *GeCl (a dimer bond)"], "about": "Plane-wave PAW DFT on slabs in the DFT code, with no zero-point terms. A learned potential proposed the structures, r²SCAN+rVV10 converged them, and any other method is a single point on those. For five abstractions of H from silanes and germane by H or Br atoms in the gas, whose measured activation energies are 0.03 to 0.22 eV, r²SCAN+rVV10 and HSE06-D3(BJ) gave no barrier, and CCSD(T) on r²SCAN+rVV10's paths was 67% too low, so all missed our mark. The highest step of one atom's removal didn't predict the measured activation energies of eight whole etches of Si and SiO₂, and missed our mark. Three of those, all by halogens or their atoms, had a stage for which no path to a stable product was found, and the other five were off by 0.8 eV on average (about 80%). RPBE has no dispersion term, so can put a state that dispersion binds, as it does a large adsorbed molecule, far too high. The methods' agreement is therefore also counted without it. A value “on a cluster” is a hybrid's on the slab, corrected to the named method on a cluster that is cut from it, and so isn't independent of that hybrid's."}, {"for": ["Si₀.₅Ge₀.₅(100)-(2×1), with one Cl on each dimer atom; site 1; (*Ge)(*GeCl)(*Si)SiCl; bond to *Ge (a back bond)", "Si₀.₅Ge₀.₅(100)-(2×1), with one Cl on each dimer atom; site 2; (*Si)₂(*SiCl)GeCl; bond to *SiCl (a dimer bond)", "Si₀.₅Ge₀.₅(100)-(2×1), with one Cl on each dimer atom; site 6; (*GeCl)(*Si)₂SiCl; bond to *Si (a back bond)"], "about": "Plane-wave PAW DFT on slabs in the DFT code, with no zero-point terms. A learned potential proposed the structures, r²SCAN+rVV10 converged them, and any other method is a single point on those. For five abstractions of H from silanes and germane by H or Br atoms in the gas, whose measured activation energies are 0.03 to 0.22 eV, r²SCAN+rVV10 and HSE06-D3(BJ) gave no barrier, and CCSD(T) on r²SCAN+rVV10's paths was 67% too low, so all missed our mark. The highest step of one atom's removal didn't predict the measured activation energies of eight whole etches of Si and SiO₂, and missed our mark. Three of those, all by halogens or their atoms, had a stage for which no path to a stable product was found, and the other five were off by 0.8 eV on average (about 80%). RPBE has no dispersion term, so can put a state that dispersion binds, as it does a large adsorbed molecule, far too high. The methods' agreement is therefore also counted without it."}], "members": [{"member": "Ge(100)-(2×1), with one Cl on each dimer atom; site 1; (*Ge)₂(*GeCl)GeCl; bond to *Ge (a back bond)", "note": "Its own record lists a doubt. A search for the etchant's first reaction there has a record of its own.", "r²SCAN+rVV10": -1.02, "HSE06-D3(BJ)": -0.9, "RPBE": -0.8, "ωB97M-V on a cluster": -1.01}, {"member": "Ge(100)-(2×1), with one Cl on each dimer atom; site 1; (*Ge)₂(*GeCl)GeCl; bond to *GeCl (a dimer bond)", "note": "Its own record lists a doubt.", "r²SCAN+rVV10": -1.46, "HSE06-D3(BJ)": -1.36, "rev-vdW-DF2": -1.56, "RPBE": -1.15, "ωB97M-V on a cluster": -1.5}, {"member": "Ge(111), with one Cl on each top Ge atom; site 1; (*Ge)₃GeCl; bond to *Ge (a back bond)", "note": "Its own record lists a doubt. A search for the etchant's first reaction there has a record of its own.", "r²SCAN+rVV10": -0.72, "HSE06-D3(BJ)": -0.6, "RPBE": -0.47, "ωB97M-V on a cluster": -0.69}, {"member": "Si(100)-(2×1), with one Cl on each dimer atom; site 1; (*Si)₂(*SiCl)SiCl; bond to *Si (a back bond)", "note": "Its own record lists a doubt. A search for the etchant's first reaction there has a record of its own.", "r²SCAN+rVV10": -0.9, "CCSD(T) on a cluster": -0.81, "HSE06-D3(BJ)": -0.82, "rev-vdW-DF2": -0.98, "RPBE": -0.6, "ωB97M-V on a cluster": -0.87}, {"member": "Si(100)-(2×1), with one Cl on each dimer atom; site 1; (*Si)₂(*SiCl)SiCl; bond to *SiCl (a dimer bond)", "note": "Its own record lists a doubt.", "r²SCAN+rVV10": -1.29, "CCSD(T) on a cluster": -1.23, "HSE06-D3(BJ)": -1.22, "rev-vdW-DF2": -1.34, "RPBE": -0.97, "ωB97M-V on a cluster": -1.28}, {"member": "Si(111), with one Cl on each top Si atom; site 1; (*Si)₃SiCl; bond to *Si (a back bond)", "note": "Its own record lists a doubt. A search for the etchant's first reaction there has a record of its own.", "r²SCAN+rVV10": -0.58, "CCSD(T) on a cluster": -0.46, "HSE06-D3(BJ)": -0.51, "rev-vdW-DF2": -0.7, "RPBE": -0.31, "ωB97M-V on a cluster": -0.54}, {"member": "Si₀.₅Ge₀.₅(100)-(2×1), with one Cl on each dimer atom; site 1; (*Ge)(*GeCl)(*Si)SiCl; bond to *Ge (a back bond)", "note": "Its own record lists a doubt. A search for the etchant's first reaction there has a record of its own. It's to the lowest product found. The first search's product gives -0.73 eV in r²SCAN+rVV10.", "r²SCAN+rVV10": -1.09, "HSE06-D3(BJ)": -0.98, "rev-vdW-DF2": -1.24, "RPBE": -0.86}, {"member": "Si₀.₅Ge₀.₅(100)-(2×1), with one Cl on each dimer atom; site 1; (*Ge)(*GeCl)(*Si)SiCl; bond to *GeCl (a dimer bond)", "note": "Its own record lists a doubt. It's to the lowest product found. The path's own is -1.37 eV in r²SCAN+rVV10.", "r²SCAN+rVV10": -1.52, "HSE06-D3(BJ)": -1.44, "rev-vdW-DF2": -1.63, "RPBE": -1.27, "ωB97M-V on a cluster": -1.57}, {"member": "Si₀.₅Ge₀.₅(100)-(2×1), with one Cl on each dimer atom; site 2; (*Si)₂(*SiCl)GeCl; bond to *SiCl (a dimer bond)", "note": "Its own record lists a doubt. A search for the etchant's first reaction there has a record of its own. It's to the lowest product found.", "r²SCAN+rVV10": -1.15, "HSE06-D3(BJ)": -1.09, "rev-vdW-DF2": -1.23, "RPBE": -0.84}, {"member": "Si₀.₅Ge₀.₅(100)-(2×1), with one Cl on each dimer atom; site 6; (*GeCl)(*Si)₂SiCl; bond to *GeCl (a dimer bond)", "note": "Its own record lists a doubt.", "r²SCAN+rVV10": -1.53, "HSE06-D3(BJ)": -1.44, "rev-vdW-DF2": -1.63, "RPBE": -1.25, "ωB97M-V on a cluster": -1.57}, {"member": "Si₀.₅Ge₀.₅(100)-(2×1), with one Cl on each dimer atom; site 6; (*GeCl)(*Si)₂SiCl; bond to *Si (a back bond)", "note": "Its own record lists a doubt. A search for the etchant's first reaction there has a record of its own. One of its states has partly filled levels, and so no true spin state. It's to the lowest product found. The first search's product gives -0.66 eV in r²SCAN+rVV10.", "r²SCAN+rVV10": -0.97, "HSE06-D3(BJ)": -0.88, "rev-vdW-DF2": -1.07, "RPBE": -0.73}]}, {"quantity": "the adsorption energy, in eV", "methods_and_checks": [{"for": ["Ge(100)-(2×1), with one Cl on each dimer atom; site 1; (*Ge)₂(*GeCl)GeCl; bond to *GeCl (a dimer bond)", "Ge(111), with one Cl on each top Ge atom; site 1; (*Ge)₃GeCl; bond to *Ge (a back bond)", "Si(100)-(2×1), with one Cl on each dimer atom; site 1; (*Si)₂(*SiCl)SiCl; bond to *Si (a back bond)", "Si(100)-(2×1), with one Cl on each dimer atom; site 1; (*Si)₂(*SiCl)SiCl; bond to *SiCl (a dimer bond)", "Si(111), with one Cl on each top Si atom; site 1; (*Si)₃SiCl; bond to *Si (a back bond)"], "about": "Plane-wave PAW DFT on slabs in the DFT code, with no zero-point terms. A learned potential proposed the structures, r²SCAN+rVV10 converged them, and any other method is a single point on those. For five abstractions of H from silanes and germane by H or Br atoms in the gas, whose measured activation energies are 0.03 to 0.22 eV, r²SCAN+rVV10 and HSE06-D3(BJ) gave no barrier, and CCSD(T) on r²SCAN+rVV10's paths was 67% too low, so all missed our mark. The highest step of one atom's removal didn't predict the measured activation energies of eight whole etches of Si and SiO₂, and missed our mark. Three of those, all by halogens or their atoms, had a stage for which no path to a stable product was found, and the other five were off by 0.8 eV on average (about 80%). RPBE has no dispersion term, so can put a state that dispersion binds, as it does a large adsorbed molecule, far too high. The methods' agreement is therefore also counted without it. A value “on a cluster” is a hybrid's on the slab, corrected to the named method on a cluster that is cut from it, and so isn't independent of that hybrid's."}, {"for": ["Si₀.₅Ge₀.₅(100)-(2×1), with one Cl on each dimer atom; site 1; (*Ge)(*GeCl)(*Si)SiCl; bond to *Ge (a back bond)", "Si₀.₅Ge₀.₅(100)-(2×1), with one Cl on each dimer atom; site 6; (*GeCl)(*Si)₂SiCl; bond to *Si (a back bond)"], "about": "Plane-wave PAW DFT on slabs in the DFT code, with no zero-point terms. A learned potential proposed the structures, r²SCAN+rVV10 converged them, and any other method is a single point on those. For five abstractions of H from silanes and germane by H or Br atoms in the gas, whose measured activation energies are 0.03 to 0.22 eV, r²SCAN+rVV10 and HSE06-D3(BJ) gave no barrier, and CCSD(T) on r²SCAN+rVV10's paths was 67% too low, so all missed our mark. The highest step of one atom's removal didn't predict the measured activation energies of eight whole etches of Si and SiO₂, and missed our mark. Three of those, all by halogens or their atoms, had a stage for which no path to a stable product was found, and the other five were off by 0.8 eV on average (about 80%). RPBE has no dispersion term, so can put a state that dispersion binds, as it does a large adsorbed molecule, far too high. The methods' agreement is therefore also counted without it."}], "members": [{"member": "Ge(100)-(2×1), with one Cl on each dimer atom; site 1; (*Ge)₂(*GeCl)GeCl; bond to *GeCl (a dimer bond)", "note": "Its own record lists a doubt. Here the adsorbed radical has already lost most of its spin, and so is chemically bound.", "r²SCAN+rVV10": -0.54, "HSE06-D3(BJ)": -0.38, "rev-vdW-DF2": -0.68, "RPBE": -0.37}, {"member": "Ge(111), with one Cl on each top Ge atom; site 1; (*Ge)₃GeCl; bond to *Ge (a back bond)", "note": "Its own record lists a doubt. A search for the etchant's first reaction there has a record of its own.", "r²SCAN+rVV10": -0.06, "HSE06-D3(BJ)": -0.02, "rev-vdW-DF2": -0.06, "RPBE": 0.05, "ωB97M-V on a cluster": 0.0}, {"member": "Si(100)-(2×1), with one Cl on each dimer atom; site 1; (*Si)₂(*SiCl)SiCl; bond to *Si (a back bond)", "note": "Its own record lists a doubt. A search for the etchant's first reaction there has a record of its own.", "r²SCAN+rVV10": -0.07, "CCSD(T) on a cluster": -0.02, "HSE06-D3(BJ)": -0.03, "rev-vdW-DF2": -0.07, "RPBE": 0.07, "ωB97M-V on a cluster": 0.0}, {"member": "Si(100)-(2×1), with one Cl on each dimer atom; site 1; (*Si)₂(*SiCl)SiCl; bond to *SiCl (a dimer bond)", "note": "Its own record lists a doubt.", "r²SCAN+rVV10": -0.07, "CCSD(T) on a cluster": -0.01, "HSE06-D3(BJ)": -0.03, "rev-vdW-DF2": -0.07, "RPBE": 0.09, "ωB97M-V on a cluster": 0.02}, {"member": "Si(111), with one Cl on each top Si atom; site 1; (*Si)₃SiCl; bond to *Si (a back bond)", "note": "Its own record lists a doubt. A search for the etchant's first reaction there has a record of its own.", "r²SCAN+rVV10": -0.05, "CCSD(T) on a cluster": -0.01, "HSE06-D3(BJ)": -0.01, "rev-vdW-DF2": -0.06, "RPBE": 0.07, "ωB97M-V on a cluster": 0.02}, {"member": "Si₀.₅Ge₀.₅(100)-(2×1), with one Cl on each dimer atom; site 1; (*Ge)(*GeCl)(*Si)SiCl; bond to *Ge (a back bond)", "note": "Its own record lists a doubt. A search for the etchant's first reaction there has a record of its own.", "r²SCAN+rVV10": -0.07, "HSE06-D3(BJ)": -0.02, "rev-vdW-DF2": -0.07, "RPBE": 0.1}, {"member": "Si₀.₅Ge₀.₅(100)-(2×1), with one Cl on each dimer atom; site 6; (*GeCl)(*Si)₂SiCl; bond to *Si (a back bond)", "note": "Its own record lists a doubt. A search for the etchant's first reaction there has a record of its own. One of its states has partly filled levels, and so no true spin state.", "r²SCAN+rVV10": -0.07, "HSE06-D3(BJ)": -0.02, "rev-vdW-DF2": -0.06, "RPBE": 0.1}], "agreement": {"margin": 0.03, "all methods but RPBE and ωB97M-V on a cluster and CCSD(T) on a cluster": {"on_each_member's_sign": {"agree": 1, "disagree": 0, "too_close_to_tell": 6}, "on_each_pair's_order": {"agree": 6, "disagree": 0, "too_close_to_tell": 15}}, "all methods": {"on_each_member's_sign": {"agree": 1, "disagree": 6}, "on_each_pair's_order": {"agree": 6, "disagree": 0, "too_close_to_tell": 15}}, "HSE06-D3(BJ) against r²SCAN+rVV10": {"on_each_member's_sign": {"agree": 1, "disagree": 0, "too_close_to_tell": 6}, "on_each_pair's_order": {"agree": 6, "disagree": 0, "too_close_to_tell": 15}, "mean_difference": 0.06, "mean_absolute_difference_as_percent_of_the_mean_size": 45.2, "mean_absolute_difference_in_changes_between_members_as_percent_of_their_mean_size": 26.2}, "rev-vdW-DF2 against r²SCAN+rVV10": {"on_each_member's_sign": {"agree": 7, "disagree": 0}, "on_each_pair's_order": {"agree": 6, "disagree": 0, "too_close_to_tell": 15}, "mean_difference": -0.02, "mean_absolute_difference_as_percent_of_the_mean_size": 17.2, "mean_absolute_difference_in_changes_between_members_as_percent_of_their_mean_size": 31.5}, "RPBE against r²SCAN+rVV10": {"on_each_member's_sign": {"agree": 1, "disagree": 6}, "on_each_pair's_order": {"agree": 6, "disagree": 0, "too_close_to_tell": 15}, "mean_difference": 0.149, "mean_absolute_difference_as_percent_of_the_mean_size": 111.8, "mean_absolute_difference_in_changes_between_members_as_percent_of_their_mean_size": 20.8}, "ωB97M-V on a cluster against r²SCAN+rVV10": {"on_each_member's_sign": {"agree": 0, "disagree": 0, "too_close_to_tell": 4}, "on_each_pair's_order": {"agree": 0, "disagree": 0, "too_close_to_tell": 6}, "mean_difference": 0.0725, "mean_absolute_difference_as_percent_of_the_mean_size": 116.0, "mean_absolute_difference_in_changes_between_members_as_percent_of_their_mean_size": null}, "CCSD(T) on a cluster against r²SCAN+rVV10": {"on_each_member's_sign": {"agree": 0, "disagree": 0, "too_close_to_tell": 3}, "on_each_pair's_order": {"agree": 0, "disagree": 0, "too_close_to_tell": 3}, "mean_difference": 0.05, "mean_absolute_difference_as_percent_of_the_mean_size": 78.9, "mean_absolute_difference_in_changes_between_members_as_percent_of_their_mean_size": null}}}]}